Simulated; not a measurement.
{"formula": "TiV3Zn2C2", "space_group": "P3m1", "property": "optical response and colour of a metal", "method": {"name": "r²SCAN", "program": "dft", "known_error": "In our tests on 21 metals, its reflectance near 633 nm missed the measured one by 4 percentage points in the median, but by 19 to 28 in copper, TiN and AuAl₂, and in an earlier test by 38 in VN."}, "notes": ["The spectrum is that of independent particles, without local fields or spin–orbit coupling. The free electrons' damping isn't calculated, but taken as 0.1 eV. The transitions between bands are smeared by 0.1 eV, and their lifetimes, which would smooth peaks and dips, are left out.", "A reflectance is a flat surface's at normal incidence, and the colour is that of its mirror reflection in daylight. They and ε are means over polarisations. The film is free-standing and has that mean ε, and the sunlight is AM1.5G. The sphere is far smaller than the wavelength, and a value for a range is a mean over photon energy.", "The lowest plasmon is taken as the first energy at which ε₁ rises through zero with an ε₂ under 2, or under 5 if that zero is sharp. The strongest peak of energy loss can lie far higher. Over 8 eV ε₁ often grazes zero, so the plasmon can be many eV wide, and another zero could have counted. Its energy hasn't been tested against measurement."], "values": {"unscreened_plasma_energy_of_free_electrons_eV": 2.54, "least_unscreened_plasma_energy_over_polarisations_eV": 2.04, "polarisation_of_plasmon_and_onset": "across c", "lowest_plasmon_eV": 14.23, "interband_onset_eV": null, "reflectance_percent": {"450 nm": 50, "550 nm": 52, "633 nm": 53, "650 nm": 53}, "permittivity_at_633_nm": {"ε1": 3.0, "ε2": 22}, "interband_ε2": {"0.5 eV": 48, "0.75 eV": 44, "1 eV": 36, "1.25 eV": 30, "1.5 eV": 25, "2 eV": 22, "3 eV": 15, "5 eV": 11}, "colour_CIELAB": {"L*": 77, "a*": 1, "b*": 2, "C*": 2}, "sunlight_absorbed_by_an_opaque_piece_percent": 45, "daylight_through_a_10_nm_film_percent": 23, "width_of_hyperbolic_range_eV": 0.0, "absorption_of_a_small_sphere_in_water_um2_per_um3": {"400 to 700 nm": 14, "700 to 1350 nm": 4.8}, "mean_interband_ε2_from_800_to_2500_nm": 35}, "structure": {"cell": {"a": 2.935, "c": 13.126}, "sites": [["Ti", "1a", 0, 0, 0], ["V", "1a", 0, 0, 0.336], ["V", "1b", "1/3", "2/3", 0.5001], ["V", "1b", "1/3", "2/3", 0.8268], ["Zn", "1a", 0, 0, 0.6635], ["Zn", "1b", "1/3", "2/3", 0.1714], ["C", "1c", "2/3", "1/3", 0.4182], ["C", "1c", "2/3", "1/3", 0.908]], "relaxed_in": "r²SCAN", "starting_structure": "a calculated one, made by putting other elements into a structure from the Materials Project or the Crystallography Open Database and relaxing it with the learned potential PET-OMat"}, "ground_state": {"method": "r²SCAN", "program": "dft", "energy_above_hull_meV_per_atom": 45, "magnetic_order": "none"}, "notes_on_the_results": {"notes": ["The free electrons' plasma energy is 2.54 eV (2.8 across c and 2.0 along c). The plasmon is given for light polarised across c, where the crystal conducts best. That polarisation's ε₁ first rises through zero at 0.55 eV, but with an ε₂ of 52 that is too damped to count as a plasmon. The lowest zero that is sharp, or has little loss, is the plasmon at 14.23 eV.", "Up to 8 eV, the mean ε₂ of the transitions between bands has local peaks of 13 at 4.3 eV and 16 at 5.8 eV. For light polarised across c, the ε₂ of the transitions between bands is already over 1 at 0.3 eV, the lowest energy that is looked at, so no onset is given. A clear window, in which it stays under 1 just above the plasmon, is looked for only where the plasmon lies under 5 eV.", "Between 0.5 and 5 eV, a small sphere of it in water absorbs with its most prominent peak at 3.84 eV, where its cross-section for each volume is 33 μm² per μm³ and ε is 0.16 + 9.7i for the polarisation that absorbs most. The sphere's plasmon needs ε₁ near −3.5 and a small ε₂.", "From 2.11 eV to 2.50 eV, ε₁ is negative for one polarisation and positive for another, and that is the widest of several such stretches. But to count as hyperbolic it has to be larger in size than ε₂ in both, and no such range is 0.05 eV wide. Within that stretch it comes nearest at 2.24 eV, where ε is 3.4 + 20i across c and −1.3 + 18i along c."]}, "run_times": {"this_property": ["r²SCAN single point with independent-particle optics (8 atoms, 900 k-points, 94 bands, k·p interpolation between the k-points): 90 s on 4 vCPUs (AMD EPYC)."]}}